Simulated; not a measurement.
{"material": "amorphous Si₀.₆Ca₀.₄O₁.₆ on monolayer MoS₂", "family": "amorphous insulators on monolayer channels", "design": {"channel": "MoS2", "host": "Si", "guest": "Ca", "share": 0.4, "nitrogen": 0}, "what": "one periodic stack of amorphous Si₀.₆Ca₀.₄O₁.₆ and monolayer MoS₂, with two interfaces", "formula": "Ca20Mo12H8O84S24Si30", "method": "A stack is periodic, with one perfect trigonal prismatic sheet of 12 formula units between the two faces of a film of the insulator. The film was melted and quenched alone by the learned potential PET-MAD, with every mass set to 25 u, and four hydrogens on each face, which extra anions balance (two H₂O in an oxide). Restraints kept it within 21 Å, the anions apart, and each hydrogen on an anion near its face. That potential, with D3's dispersion, laid the sheet on the film and set the stack's height. Then r²SCAN+rVV10 relaxed its atoms for up to about eight steps at Γ, and r²SCAN at one other k-point lined up the sheet and the film's middle by the potentials at their atoms. The insulator's edges are medians over 6 cells of the glass alone, which PET-MAD quenched and r²SCAN relaxed. They are from PBE0 with 1/ε∞ of exact exchange, in one snapshot of PET-MAD's zero-point and 300 K vibrations. The sheet is cut from the 2H crystal, as r²SCAN+rVV10 relaxes that. Its edges are the free sheet's in HSE06, each moved as spin–orbit coupling moves r²SCAN's. The code is our DFT code, but for the crystal, the spin–orbit shifts and the glass's ε∞, which are VASP's.", "check_against_measurements": {"summary": "This method failed its check, against 20 barriers for holes by photoemission on MoS₂ and WS₂ of one or more layers. A change of insulator was 1.31 eV off (root mean square), where 0.5 was allowed and predicting no change gives 1.28. The values were 1.0 eV off, and the worst, one each of TiO₂ and ZnO, 2.5 eV. Three changes of channel on silica were 0.95 eV off, against 0.57. Six conduction edges by internal photoemission were from 0.4 eV too low to 1.4 eV too high. These figures are from before hydrogen was tethered to the anions in the melt. The channel's gap, which the barrier for electrons subtracts, is unchecked, as are the density, the permittivity and the bonds.", "properties": {}}, "caveats": ["The barriers rest on the dipoles of the film's faces, which the potential and the assumed amount of hydrogen set, and the standard errors leave that out. The potential feels no long-range field, and nothing keeps a film unpolarised. So a stack's barriers are for the film's middle, between faces whose own can differ by 2 eV. An insulator that is grown on a sheet may meet it quite differently, and its screening of the sheet's gap isn't included.", "A stack has a gap if r²SCAN gives it over 0.3 eV at its one k-point. The others are averaged in, and the mean is unsound if they are the majority.", "By our own rule, a cell is partly crystallised if its cations' strongest Bragg peak is over half a perfect crystal's. Glassy ones have 0.15 to 0.4 of it, and some lie between.", "The hybrid's gaps of these glasses can miss those of real films by about 2 eV either way. Silica's is 9.9 eV against a measured 8.9 (Afanas'ev and Stesmans, 2000).", "The quick quench leaves defects in some films, such as molecules of water, or silicon with under four anions."], "against_photoemission": "This very pair wasn't compared. In the check's SiO₂ on monolayer MoS₂, the insulator's conduction edge over the channel's valence edge is 1.41 eV above one group's measured value. In the check's SiO₂ on multilayer MoS₂, the insulator's conduction edge over the channel's valence edge is 0.97 eV above one group's measured value. This design may miss by another amount.", "this_stack": {"electron_barrier_ev": 2.641, "hole_barrier_ev": 3.155, "r2scan_gap_at_one_k_point_ev": 2.084}, "mean_of_all_stacks": {"electron_barrier_ev": 3.211, "hole_barrier_ev": 2.586, "percent_with_a_gap": 100.0}, "partly_crystallised": false, "strongest_bragg_peak_of_the_cations": 0.187, "closest_pair_across_without_hydrogen": {"atoms": "S–O", "angstrom": 2.97}, "hydrogens_on_no_anion": 0, "oxygens_with_two_or_more_hydrogens": 0, "silicons_with_under_four_anions": 0, "quench_ps": 14.7, "structure_from_learned_potential": {"lattice_angstrom": [[11.0, 0.0, 0.0], [-5.5, 9.526, 0.0], [0.0, 0.0, 26.852]], "sites_fractional": [["Mo", 0.177, 0.64, 0.0551], ["S", 0.8447, 0.3069, 0.9993], ["S", 0.845, 0.308, 0.1133], ["Mo", 0.3441, 0.9746, 0.0555], ["S", 0.0095, 0.64, 0.9972], ["S", 0.0109, 0.6417, 0.1131], ["Mo", 0.1775, 0.1406, 0.056], ["S", 0.8431, 0.8083, 0.9971], ["S", 0.8439, 0.8084, 0.1132], ["Mo", 0.3443, 0.4749, 0.0555], ["S", 0.0112, 0.1411, 0.9981], ["S", 0.0104, 0.14, 0.1138], ["Mo", 0.5106, 0.8076, 0.0556], ["S", 0.1772, 0.4735, 0.9973], ["S", 0.1786, 0.4747, 0.1129], ["Mo", 0.5109, 0.3086, 0.0562], ["S", 0.1779, 0.9749, 0.9975], ["S", 0.1762, 0.9728, 0.1131], ["Mo", 0.6764, 0.6418, 0.0554], ["S", 0.3445, 0.3078, 0.9988], ["S", 0.3438, 0.3083, 0.1139], ["Mo", 0.843, 0.9739, 0.0555], ["S", 0.5099, 0.6416, 0.9977], ["S", 0.5105, 0.6417, 0.1135], ["Mo", 0.6764, 0.1399, 0.0562], ["S", 0.3442, 0.808, 0.9975], ["S", 0.3432, 0.8072, 0.1133], ["Mo", 0.8433, 0.475, 0.0556], ["S", 0.5118, 0.1426, 0.9981], ["S", 0.5098, 0.1413, 0.1139], ["Mo", 0.0097, 0.8074, 0.055], ["S", 0.676, 0.4748, 0.9979], ["S", 0.6772, 0.4766, 0.1136], ["Mo", 0.0125, 0.3077, 0.0559], ["S", 0.6768, 0.9748, 0.998], ["S", 0.6769, 0.9735, 0.1137], ["O", 0.3745, 0.9681, 0.4424], ["O", 0.3965, 0.3401, 0.3202], ["Si", 0.6078, 0.0531, 0.3092], ["O", 0.8014, 0.4147, 0.2196], ["Si", 0.9503, 0.3679, 0.7789], ["Si", 0.1122, 0.7393, 0.3232], ["Si", 0.8875, 0.4892, 0.8659], ["O", 0.2043, 0.7739, 0.8249], ["O", 0.9432, 0.6729, 0.6758], ["Ca", 0.2336, 0.5044, 0.477], ["Si", 0.7852, 0.5995, 0.6571], ["Ca", 0.0865, 0.5949, 0.7012], ["O", 0.6243, 0.6733, 0.8782], ["O", 0.6211, 0.9823, 0.4448], ["Ca", 0.8502, 0.8071, 0.8483], ["O", 0.4888, 0.0893, 0.3235], ["Si", 0.1803, 0.6142, 0.8362], ["Ca", 0.5382, 0.7834, 0.8294], ["O", 0.568, 0.8922, 0.2946], ["O", 0.9576, 0.226, 0.7941], ["Ca", 0.9411, 0.9007, 0.3657], ["O", 0.958, 0.7149, 0.3331], ["O", 0.3586, 0.4998, 0.381], ["Si", 0.3157, 0.8733, 0.5539], ["O", 0.3227, 0.6223, 0.8484], ["O", 0.3764, 0.3162, 0.8784], ["Si", 0.5297, 0.4342, 0.4705], ["O", 0.927, 0.6715, 0.5157], ["Si", 0.8929, 0.746, 0.561], ["Ca", 0.5535, 0.6741, 0.4179], ["O", 0.0031, 0.963, 0.28], ["Ca", 0.6803, 0.2294, 0.6837], ["O", 0.1825, 0.8241, 0.7306], ["O", 0.7009, 0.7981, 0.3542], ["O", 0.3962, 0.7311, 0.4531], ["O", 0.0365, 0.5579, 0.4595], ["O", 0.3322, 0.8258, 0.6086], ["O", 0.7273, 0.6848, 0.7778], ["Si", 0.2814, 0.8778, 0.7781], ["Ca", 0.3202, 0.112, 0.2913], ["O", 0.6027, 0.1781, 0.7606], ["O", 0.7555, 0.9631, 0.8285], ["Ca", 0.5979, 0.4577, 0.8547], ["O", 0.7142, 0.0969, 0.3571], ["O", 0.018, 0.0568, 0.8467], ["O", 0.7698, 0.3691, 0.9031], ["O", 0.3517, 0.7104, 0.69], ["O", 0.2197, 0.7949, 0.3706], ["O", 0.7494, 0.3981, 0.3095], ["O", 0.1249, 0.2818, 0.4564], ["Si", 0.1243, 0.393, 0.5967], ["O", 0.6567, 0.5177, 0.4302], ["O", 0.4913, 0.617, 0.2963], ["Ca", 0.6295, 0.9351, 0.5993], ["O", 0.7782, 0.6281, 0.5968], ["Si", 0.7339, 0.7795, 0.7314], ["O", 0.8674, 0.2141, 0.436], ["O", 0.8459, 0.085, 0.547], ["O", 0.2932, 0.0108, 0.5548], ["O", 0.1812, 0.8629, 0.2803], ["O", 0.4253, 0.2816, 0.4453], ["O", 0.4661, 0.93, 0.5248], ["Si", 0.3691, 0.474, 0.3225], ["O", 0.8879, 0.1903, 0.8877], ["O", 0.1587, 0.5376, 0.2169], ["Si", 0.831, 0.225, 0.5651], ["O", 0.9707, 0.7631, 0.2152], ["Ca", 0.4666, 0.4887, 0.5745], ["O", 0.9193, 0.3533, 0.7201], ["O", 0.2066, 0.0461, 0.217], ["Si", 0.9002, 0.1023, 0.8397], ["O", 0.0882, 0.0762, 0.5432], ["O", 0.871, 0.9265, 0.7189], ["O", 0.7637, 0.1672, 0.6191], ["O", 0.2218, 0.4286, 0.293], ["O", 0.6993, 0.1557, 0.2628], ["O", 0.5833, 0.7792, 0.7389], ["O", 0.957, 0.3451, 0.2757], ["Ca", 0.2527, 0.254, 0.396], ["O", 0.0387, 0.8519, 0.5921], ["Si", 0.2913, 0.2119, 0.6776], ["Si", 0.4602, 0.8906, 0.4626], ["O", 0.7264, 0.24, 0.5284], ["O", 0.4733, 0.693, 0.6051], ["Ca", 0.5819, 0.3322, 0.3676], ["O", 0.1029, 0.8367, 0.4485], ["Ca", 0.9667, 0.1671, 0.7028], ["Ca", 0.0601, 0.9056, 0.6945], ["Si", 0.233, 0.9164, 0.4074], ["Si", 0.7092, 0.1331, 0.4146], ["O", 0.1743, 0.1646, 0.7213], ["Si", 0.0676, 0.701, 0.4829], ["Si", 0.0887, 0.9026, 0.2398], ["O", 0.4121, 0.1761, 0.701], ["O", 0.107, 0.5148, 0.7842], ["O", 0.85, 0.4003, 0.813], ["Si", 0.4903, 0.8451, 0.7162], ["Si", 0.3385, 0.6858, 0.6294], ["O", 0.427, 0.8723, 0.7677], ["Ca", 0.8073, 0.6094, 0.2656], ["O", 0.2151, 0.0322, 0.3786], ["Si", 0.1587, 0.0148, 0.5801], ["O", 0.053, 0.5435, 0.8773], ["Si", 0.8003, 0.3244, 0.2699], ["O", 0.5849, 0.3981, 0.522], ["O", 0.0804, 0.2733, 0.6368], ["O", 0.1153, 0.6008, 0.3064], ["O", 0.9228, 0.0142, 0.4625], ["O", 0.9835, 0.368, 0.5652], ["Si", 0.4624, 0.1806, 0.7607], ["Ca", 0.5359, 0.4706, 0.7184], ["O", 0.6878, 0.4389, 0.6712], ["Ca", 0.8029, 0.4257, 0.4759], ["Ca", 0.5039, 0.1729, 0.499], ["Si", 0.115, 0.4784, 0.2738], ["Si", 0.9269, 0.0125, 0.5221], ["O", 0.846, 0.6071, 0.8641], ["Si", 0.6201, 0.7779, 0.3024], ["O", 0.2466, 0.4298, 0.5577], ["O", 0.7019, 0.6796, 0.6806], ["O", 0.72, 0.7777, 0.2559], ["O", 0.2092, 0.0871, 0.6338], ["O", 0.6485, 0.2344, 0.4273], ["O", 0.013, 0.1282, 0.3763], ["O", 0.4662, 0.3199, 0.7838], ["O", 0.4622, 0.5295, 0.4867], ["Si", 0.9848, 0.1667, 0.4303], ["Ca", 0.2335, 0.1976, 0.8169], ["O", 0.8357, 0.8483, 0.5413], ["O", 0.1929, 0.7461, 0.5243], ["O", 0.378, 0.368, 0.6565], ["O", 0.3281, 0.0431, 0.7902], ["O", 0.1798, 0.5512, 0.6263], ["O", 0.5766, 0.9672, 0.6782], ["H", 0.8386, 0.4026, 0.1887], ["H", 0.1381, 0.6101, 0.208], ["H", 0.0241, 0.0557, 0.27], ["H", 0.8124, 0.8602, 0.253], ["H", 0.5903, 0.6653, 0.9118], ["H", 0.9352, 0.1878, 0.9176], ["H", 0.773, 0.2825, 0.9019], ["H", 0.3431, 0.3206, 0.9111]]}, "structure_after_r2scan": {"lattice_angstrom": [[11.0, 0.0, 0.0], [-5.5, 9.526, 0.0], [0.0, 0.0, 26.852]], "sites_fractional": [["Mo", 0.1257, 0.5663, 0.054], ["S", 0.7914, 0.2325, 0.9974], ["S", 0.7929, 0.2339, 0.1131], ["Mo", 0.2922, 0.9006, 0.0545], ["S", 0.9585, 0.5672, 0.9965], ["S", 0.9606, 0.5676, 0.1124], ["Mo", 0.1261, 0.0667, 0.055], ["S", 0.7931, 0.7345, 0.9966], ["S", 0.7927, 0.7336, 0.1131], ["Mo", 0.2922, 0.4, 0.0542], ["S", 0.959, 0.0661, 0.9967], ["S", 0.9594, 0.067, 0.1132], ["Mo", 0.4592, 0.7338, 0.0546], ["S", 0.1253, 0.3995, 0.9957], ["S", 0.1257, 0.3992, 0.1119], ["Mo", 0.4587, 0.2338, 0.0549], ["S", 0.1258, 0.9006, 0.9963], ["S", 0.1265, 0.9007, 0.1128], ["Mo", 0.6258, 0.5677, 0.0546], ["S", 0.2919, 0.2323, 0.9969], ["S", 0.2922, 0.2344, 0.1131], ["Mo", 0.7921, 0.9001, 0.055], ["S", 0.4594, 0.5676, 0.9962], ["S", 0.4584, 0.5666, 0.1128], ["Mo", 0.6252, 0.0665, 0.0552], ["S", 0.2926, 0.734, 0.9962], ["S", 0.2918, 0.7332, 0.1125], ["Mo", 0.7923, 0.4005, 0.0547], ["S", 0.4595, 0.0675, 0.9967], ["S", 0.4582, 0.0668, 0.1133], ["Mo", 0.9597, 0.7345, 0.0548], ["S", 0.6248, 0.4008, 0.9967], ["S", 0.6257, 0.401, 0.1129], ["Mo", 0.9592, 0.2333, 0.0545], ["S", 0.626, 0.9008, 0.9966], ["S", 0.6253, 0.8997, 0.1132], ["O", 0.3918, 0.9894, 0.4418], ["O", 0.4192, 0.3718, 0.3257], ["Si", 0.6324, 0.088, 0.3125], ["O", 0.8421, 0.4471, 0.2203], ["Si", 0.9606, 0.3779, 0.7775], ["Si", 0.1423, 0.7746, 0.3181], ["Si", 0.8848, 0.4914, 0.8635], ["O", 0.203, 0.7862, 0.8244], ["O", 0.948, 0.6947, 0.6777], ["Ca", 0.2594, 0.5251, 0.4711], ["Si", 0.7929, 0.6151, 0.6563], ["Ca", 0.0894, 0.6132, 0.7016], ["O", 0.617, 0.6715, 0.8749], ["O", 0.6407, 0.0087, 0.446], ["Ca", 0.8437, 0.8054, 0.8445], ["O", 0.511, 0.121, 0.3265], ["Si", 0.1821, 0.6282, 0.8364], ["Ca", 0.5409, 0.7863, 0.8229], ["O", 0.5942, 0.9269, 0.2993], ["O", 0.9665, 0.2341, 0.791], ["Ca", 0.968, 0.9269, 0.3673], ["O", 0.9867, 0.7431, 0.3304], ["O", 0.3612, 0.5138, 0.389], ["Si", 0.3259, 0.891, 0.5515], ["O", 0.3263, 0.6404, 0.8492], ["O", 0.3534, 0.3235, 0.879], ["Si", 0.5623, 0.4649, 0.4711], ["O", 0.9447, 0.6856, 0.514], ["Si", 0.9096, 0.758, 0.5599], ["Ca", 0.5765, 0.6975, 0.4184], ["O", 0.0216, 0.9976, 0.2824], ["Ca", 0.6865, 0.2427, 0.6845], ["O", 0.1863, 0.8422, 0.7308], ["O", 0.7323, 0.8403, 0.3594], ["O", 0.4192, 0.7553, 0.4517], ["O", 0.0532, 0.5685, 0.4588], ["O", 0.3332, 0.8408, 0.6067], ["O", 0.7271, 0.7076, 0.7715], ["Si", 0.2835, 0.8923, 0.7787], ["Ca", 0.3485, 0.1503, 0.2902], ["O", 0.609, 0.1907, 0.7612], ["O", 0.755, 0.9713, 0.826], ["Ca", 0.5835, 0.4472, 0.8653], ["O", 0.7408, 0.1392, 0.3602], ["O", 0.0162, 0.051, 0.8388], ["O", 0.7729, 0.3712, 0.9022], ["O", 0.3476, 0.7272, 0.6891], ["O", 0.2485, 0.822, 0.3661], ["O", 0.765, 0.428, 0.3084], ["O", 0.1446, 0.2935, 0.4619], ["Si", 0.1392, 0.4153, 0.593], ["O", 0.6715, 0.5498, 0.4262], ["O", 0.5103, 0.653, 0.3108], ["Ca", 0.63, 0.9524, 0.5998], ["O", 0.7955, 0.6387, 0.5955], ["Si", 0.7345, 0.7991, 0.7238], ["O", 0.8889, 0.2359, 0.4426], ["O", 0.8544, 0.0911, 0.5503], ["O", 0.3058, 0.0298, 0.5531], ["O", 0.2064, 0.9058, 0.2783], ["O", 0.4505, 0.3096, 0.4484], ["O", 0.4789, 0.9474, 0.5247], ["Si", 0.3849, 0.5005, 0.3304], ["O", 0.908, 0.1992, 0.8843], ["O", 0.1551, 0.5191, 0.2132], ["Si", 0.8455, 0.2281, 0.5739], ["O", 0.9877, 0.8049, 0.2157], ["Ca", 0.4813, 0.5162, 0.5753], ["O", 0.9305, 0.3699, 0.7187], ["O", 0.2236, 0.0887, 0.2172], ["Si", 0.9048, 0.1061, 0.8352], ["O", 0.0979, 0.0897, 0.5447], ["O", 0.8711, 0.9443, 0.7094], ["O", 0.8046, 0.1755, 0.6306], ["O", 0.2453, 0.4604, 0.2973], ["O", 0.7224, 0.1871, 0.2652], ["O", 0.5885, 0.8057, 0.7314], ["O", 0.979, 0.375, 0.2845], ["Ca", 0.2726, 0.2702, 0.4003], ["O", 0.0543, 0.8652, 0.5915], ["Si", 0.3024, 0.2322, 0.6771], ["Si", 0.4791, 0.9136, 0.4624], ["O", 0.7192, 0.2302, 0.5454], ["O", 0.4792, 0.7138, 0.6067], ["Ca", 0.6104, 0.3623, 0.3715], ["O", 0.1171, 0.8473, 0.4435], ["Ca", 0.9705, 0.1861, 0.6935], ["Ca", 0.0673, 0.9274, 0.6946], ["Si", 0.2532, 0.9357, 0.4051], ["Si", 0.7331, 0.1625, 0.4187], ["O", 0.1803, 0.1827, 0.7191], ["Si", 0.0818, 0.7141, 0.4792], ["Si", 0.1072, 0.9443, 0.2401], ["O", 0.4219, 0.1988, 0.7035], ["O", 0.1139, 0.5274, 0.7843], ["O", 0.855, 0.4008, 0.8119], ["Si", 0.4863, 0.8655, 0.7137], ["Si", 0.3396, 0.7024, 0.6285], ["O", 0.428, 0.8851, 0.7676], ["Ca", 0.8336, 0.6394, 0.2649], ["O", 0.2339, 0.0534, 0.3784], ["Si", 0.1718, 0.0299, 0.5805], ["O", 0.0516, 0.5565, 0.8761], ["Si", 0.8252, 0.3556, 0.2721], ["O", 0.6274, 0.4279, 0.5198], ["O", 0.1045, 0.2919, 0.6306], ["O", 0.153, 0.6462, 0.2943], ["O", 0.9347, 0.0287, 0.4641], ["O", 0.9885, 0.3782, 0.564], ["Si", 0.4697, 0.1954, 0.763], ["Ca", 0.5515, 0.484, 0.7216], ["O", 0.7004, 0.4544, 0.6716], ["Ca", 0.8367, 0.4255, 0.4927], ["Ca", 0.5191, 0.1959, 0.5014], ["Si", 0.1365, 0.5019, 0.2738], ["Si", 0.937, 0.0227, 0.5236], ["O", 0.8317, 0.6006, 0.8596], ["Si", 0.6444, 0.812, 0.3091], ["O", 0.2638, 0.4652, 0.5543], ["O", 0.6999, 0.6896, 0.6756], ["O", 0.7326, 0.798, 0.2611], ["O", 0.2251, 0.1036, 0.6339], ["O", 0.6766, 0.2654, 0.4348], ["O", 0.0325, 0.1528, 0.3795], ["O", 0.4743, 0.3329, 0.7881], ["O", 0.4938, 0.5577, 0.4904], ["Si", 0.0042, 0.1855, 0.4344], ["Ca", 0.2293, 0.2095, 0.8125], ["O", 0.849, 0.8572, 0.5405], ["O", 0.2085, 0.766, 0.5202], ["O", 0.3937, 0.3887, 0.6567], ["O", 0.3334, 0.0578, 0.7914], ["O", 0.1818, 0.5663, 0.6249], ["O", 0.5597, 0.9891, 0.6749], ["H", 0.9125, 0.4603, 0.1961], ["H", 0.2061, 0.6139, 0.201], ["H", 0.0416, 0.0923, 0.2761], ["H", 0.8228, 0.8807, 0.254], ["H", 0.5682, 0.6674, 0.9052], ["H", 0.9306, 0.1716, 0.9155], ["H", 0.7811, 0.2874, 0.9021], ["H", 0.3071, 0.3257, 0.9091]]}, "definitions": "The barrier for holes is the channel's valence edge less the insulator's, and that for electrons is the insulator's conduction edge less the channel's. By our own rule, the glass's valence edge passes over one filled level for every 20 anions, which in oxides usually puts it 0.2 to 0.7 eV under the highest, and with nitrogen can put it further. Its conduction edge passes over up to as many empty levels that are spread over fewer than ten atoms.", "run_times": ["r²SCAN and HSE06 on the channel in our DFT code, 2 runs (3 to 12 atoms): 8 to 30 s each on 16 vCPUs (AMD EPYC, Intel Xeon).", "melt, quench and vibrations of the glass with PET-MAD, 6 runs (117 atoms): 1,856 to 2,880 s each on 4 vCPUs (AMD EPYC).", "r²SCAN relaxation of the glass in our DFT code, 6 runs (117 atoms): 149 to 402 s each on 16 vCPUs (AMD EPYC).", "levels of the glass in our DFT code, once with HSE06 and twice with dielectric-dependent PBE0, 6 runs (117 atoms): 276 to 575 s each on 16 vCPUs (AMD EPYC).", "melt and quench of the film with PET-MAD, 16 runs (142 atoms): 2,393 to 6,678 s each on 4 vCPUs (AMD EPYC).", "relaxation of the sheet on the film with PET-MAD and D3, 16 runs (178 atoms): 488 to 1,239 s each on 4 vCPUs (AMD EPYC).", "r²SCAN+rVV10 relaxation of the stack in our DFT code, 16 runs (178 atoms): 70 to 119 s each on 16 vCPUs (AMD EPYC, Intel Xeon)."]}